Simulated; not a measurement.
{"formula": "Sc2ZrAs", "space_group": "Cmcm", "property": "orbital make-up of the electronic states", "method": {"name": "r²SCAN, with Löwdin's projections of the states", "program": "our DFT code", "known_error": "In our tests on 61 crystals, our DFT code and VASP agreed within 0.05 eV on a centre and 1 point on a share nine times in ten, but another choice of orbitals often changes a share by 10 to 60% of itself, and typically moves a centre by 0.1 eV, or by 0.3 for an early metal's d and 0.7 for a metal's p."}, "notes": ["Our DFT code projects the states on free atoms' orbitals, made orthogonal by Löwdin's method, and our own script averages over energy, so counts and shares are approximate.", "A shell's centre is the mean energy of the middle 80% of its filled states, over all its element's atoms, and its marks are the means around their 10% and 90% points. Its count includes its share of the bonds, so a formally empty shell has one too.", "Energies are from the Fermi level, and states are counted down to −17 eV. A shell may have gaps between its marks, so its centre is a mean and needn't be a level. Weight in a distant band can pull a mark far out, and the centre too.", "Densities of states are of both spins, and are converged to about 5%, except beside narrow peaks and in dips. Those at the Fermi level are averaged over about 0.1 eV, so beside a steep edge they take in its tail.", "The rest of the states lies in shells that aren't named, such as most elements' outer s, or in no orbital, as between the atoms. Most metals' empty p shells aren't projected on, so their neighbours' counts and shares take in part of that weight.", "The d shell of Sc is wide enough to take in part of the neighbours' states, so its weight in the filled states and at the Fermi level can be too high."], "caution": "The crystal's structure or ground state is in some doubt; see the notes after the results.", "structure": {"cell": {"a": 4.073, "b": 19.906, "c": 4.144}, "sites": [["Sc", "4c", 0, 0.0636, 0.25], ["Sc", "4c", 0, 0.695, 0.25], ["Zr", "4c", 0, 0.4377, 0.25], ["As", "4c", 0, 0.8322, 0.25]], "relaxed_in": "r²SCAN", "starting_structure": "a calculated one from the Alexandria database"}, "values": {"filled_shells": {"Sc 3d": {"electrons_per_atom": 1.9, "centre_eV": -1.51, "lower_mark_eV": -4.7, "upper_mark_eV": -0.2}, "Zr 4d": {"electrons_per_atom": 3.3, "centre_eV": -1.28, "lower_mark_eV": -3.5, "upper_mark_eV": -0.2}, "As 4s": {"electrons_per_atom": 1.6, "centre_eV": -11.52, "lower_mark_eV": -11.9, "upper_mark_eV": -10.4}, "As 4p": {"electrons_per_atom": 4.1, "centre_eV": -3.61, "lower_mark_eV": -4.8, "upper_mark_eV": -2.1}}, "states_at_the_fermi_level_per_eV_per_atom": 0.99, "mean_states_per_eV_per_atom_in_ranges_from_the_fermi_level": {"−1.5 to 0 eV": 0.82, "−0.3 to 0 eV": 1.12, "0 to 0.3 eV": 0.91, "0 to 1.5 eV": 0.88}, "shares_at_the_fermi_level_percent": {"Sc 3d": 54, "Zr 4d": 34, "As 4p": 3, "the rest": 9}, "states_at_the_fermi_level_per_eV_per_atom_of_its_element": {"Sc 3d": 1.07, "Zr 4d": 1.36, "As 4s": 0.01, "As 4p": 0.1}}, "ground_state": {"method": "r²SCAN", "program": "our DFT code", "energy_above_hull_meV_per_atom": 102, "magnetic_order": "antiferromagnetic", "kind_of_order_is_decided_in_this_method": false}, "notes_on_the_results": {"notes": ["Within 1.5 eV of the Fermi level the density of states, per eV and atom and averaged over about 0.1 eV, is highest (1.18) at −0.25 eV. Within 1.5 eV of the Fermi level it is lowest (0.50) at −1.25 eV.", "The remaining notes are on the crystal's structure and ground state.", "The magnetic order is undecided, since the lowest states are too close to rank with confidence. DFT often gives a metal weak moments that the real one lacks, so this one's may not be real."]}, "run_times": {"this_property": ["Our DFT code, r²SCAN single point with density of states (8 atoms, 9×9×9 k-mesh, 4,624-point k-mesh for the density of states, spin-polarised): 2.3 min on 16 vCPUs (AMD EPYC)."]}}